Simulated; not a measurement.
{"formula": "MgTeF6", "space_group": "R-3", "property": "band gap under pressure", "method": {"name": "r²SCAN, from cells of slightly less and more volume with the shape and atoms relaxed, at 0 K", "program": "dft", "known_error": "In our tests of r²SCAN on nine mostly stiff crystals without moments, the gap's dE/d ln V was on average 1.0 eV from the measured one and its dE/dP 7 meV per GPa, though a soft crystal's error per GPa can be many times that."}, "notes": ["The slopes leave out spin–orbit coupling, which can change them.", "The remaining notes are on the crystal's structure and ground state.", "The gap of a halide in r²SCAN is typically 25 to 35% too narrow, by our tests.", "With spin–orbit coupling a gap in r²SCAN is usually too narrow, so it needn't be nearer the real one than the gap without."], "caution": "Some of these results are doubtful; see the notes after them.", "values": {"gap_slope_with_pressure_meV_per_GPa": 22.9, "gap_slope_with_log_volume_eV": -0.31, "least_direct_gap_slope_with_log_volume_eV": -0.27, "hydrostatic_bulk_modulus_GPa": 13.5}, "structure": {"cell": {"a": 5.287, "c": 14.192}, "sites": [["Mg", "3a", 0, 0, 0], ["Te", "3b", 0, 0, 0.5], ["F", "18f", 0.0094, 0.3838, 0.7482]], "relaxed_in": "r²SCAN", "starting_structure": "a calculated one, made by putting other elements into a structure from the Materials Project or the Crystallography Open Database and relaxing it with the learned potential PET-OMat"}, "ground_state": {"method": "r²SCAN", "program": "dft", "energy_above_hull_meV_per_atom": 101, "band_gap_eV": 4.82, "band_gap_with_spin_orbit_eV": 4.61, "magnetic_order": "none"}, "notes_on_the_results": {"notes": ["With 2% less and more volume (steps of 0.02 in ln V), and the shape and atoms relaxed, the pressure changes by +0.30 and −0.24 GPa, which is a bulk modulus of 13.5 GPa. Each 1% of volume changes a by 0.55% and c by −0.10%.", "The r²SCAN gap changes by +6 meV when squeezed and by −6 meV when stretched, so dE/d ln V is −0.31 eV and dE/dP is 22.9 meV per GPa.", "The least direct gap changes by +6 meV when squeezed and by −4 meV when stretched, so its dE/d ln V is −0.27 eV and its dE/dP is 19.9 meV per GPa.", "A slope of under 1 eV in the volume is within the method's error, so even its sign is unsure."]}, "run_times": {"this_property": ["r²SCAN relaxation in a fixed cell, 3 runs (8 atoms, 7×7×7 k-mesh): from 6 s (1 step) to 29 s (4 steps) on 4 vCPUs (Intel Xeon), summing to 53 s.", "r²SCAN relaxation in a fixed cell, 2 runs (8 atoms, 7×7×7 k-mesh, 3 steps): 7 s each on 16 vCPUs (Intel Xeon).", "r²SCAN single point with band energies, 3 runs (8 atoms, 98 k-points, bands at 53 k-points): 8 to 9 s each on 4 vCPUs (Intel Xeon), summing to 25 s.", "Together these used 8.9 vCPU-minutes."]}}